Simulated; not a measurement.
{"formula": "KLuFeO3", "space_group": "Cmcm", "property": "magnetic ground state among collinear orders", "method": {"name": "r²SCAN+U (U = 2.5 eV on Fe)", "program": "dft", "known_error": "On oxides and halides with a U in our tests, it told rightly whether a magnet has a net moment or is an antiferromagnet in 158 of 184, missed measured ordered moments by 0.3 μB on average, and gave an order to 10 of 11 that really have none. Its competing phases and elements may have used any of our builds. Put on one zero, their energies agreed within 0.13 meV per atom in nine of ten, but about one magnetic run in fifty ended in another state."}, "notes": ["The moments are spins alone, and a site's is that within a sphere whose radius is about 0.4 of its atom's shortest bond.", "A label such as O2 counts that element's sites, in the structure's order.", "In our tests on oxides, the gap in r²SCAN with a U missed measured ones by 0.5 eV on average, and was about as often too wide as too narrow."], "caution": "Some of these results are doubtful; see the notes after them.", "values": {"magnetic_order": "antiferromagnetic", "kind_of_order_is_decided_in_this_method": true, "net_moment_μB_per_formula_unit": 0.0, "site_moments_μB": {"Fe": [3.11, -3.11], "O2": [0.07, -0.07]}, "list_of_orders": [{"order": "the ground state's order (spins opposed in all of the Fe–Fe pairs at 3.47 Å, none at 4.95 Å and half at 6.36 Å)", "energy_meV_per_magnetic_atom": -5.0}, {"order": "spins opposed in all of the Fe–Fe pairs at 3.47 Å, half at 4.95 Å and half at 6.36 Å", "energy_meV_per_magnetic_atom": -3.7}, {"order": "spins opposed in none of the Fe–Fe pairs at 3.47 Å, all at 4.95 Å and none at 6.36 Å", "energy_meV_per_magnetic_atom": -2.7}, {"order": "spins opposed in none of the Fe–Fe pairs at 3.47 Å, all at 4.95 Å and all at 6.36 Å", "energy_meV_per_magnetic_atom": -2.6}, {"order": "parallel spins", "energy_meV_per_magnetic_atom": 0}]}, "structure": {"cell": {"a": 3.466, "b": 12.9, "c": 8.857}, "sites": [["K", "4c", 0, 0.3117, 0.25], ["Lu", "4a", 0, 0, 0], ["Fe", "4c", 0, 0.5862, 0.25], ["O", "4c", 0, 0.9843, 0.25], ["O", "8f", 0, 0.3923, 0.5391]], "relaxed_in": "r²SCAN+U (U = 2.5 eV on Fe)", "starting_structure": "a calculated one from the Open Quantum Materials Database"}, "ground_state": {"method": "r²SCAN+U", "program": "dft", "energy_above_hull_meV_per_atom": 162}, "notes_on_the_results": {"notes": ["By their coarse meshes of k-points, the list's energies can be several meV off.", "The lowest calculated mixture of competing phases rests on the fitted energy of Fe, with which that metal's compounds are usually off by 0.1 eV for each of its atoms, and seldom by over 0.3. Alloys and other metal-rich compounds of Fe are left out in r²SCAN+U, and one of them might lower the mixture.", "Spins are opposed in all of the Fe–Fe pairs at 3.47 Å and in none at 4.96 Å. The spins form alternating (110) layers, 3.3 Å apart.", "This is the lowest state found from 11 collinear starts. The list's distances and energies, per Fe, are from rougher runs with fewer k-points, on the structure relaxed from parallel spins. With the two compared states relaxed and with the full k-points, this state lies 5.3 meV per Fe below parallel spins. The list leaves out further states, from −2.4 up.", "The electrons with a U may settle in several states, and this is the lowest that a search found in this cell."]}}